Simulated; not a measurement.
{"formula": "Ag2SiTe2Se", "space_group": "Cmc2_1", "property": "piezoelectric response", "method": {"name": "r²SCAN+rVV10, from the Berry phases and stresses of strained cells, the Born charges and the vibrations at Γ, at 0 K, with the response to a field in r²SCAN", "program": "dft", "known_error": "In our tests of r²SCAN on three crystals like wurtzite, d₃₃ was 2 to 20% from the measured one, and a soft crystal's coefficients, or those whose electrons' and atoms' parts largely cancel, can be much further off."}, "notes": ["The coefficients are the independent ones of one domain, in Voigt's notation, with x along a and y in the plane of a and b. e is for a held strain, and d for a free crystal. Both change sign in the inverted crystal.", "The values leave out spin–orbit coupling.", "The remaining notes are on the crystal's structure and ground state.", "r²SCAN+rVV10 puts Cu's and Ag's filled d levels too high, so such a compound's gap is typically 0.6 to 1.1 eV too narrow, and can close."], "caution": "Some of these results are doubtful; see the notes after them.", "structure": {"cell": {"a": 13.035, "b": 7.463, "c": 6.873}, "sites": [["Ag", "8b", 0.1475, 0.1585, 0], ["Si", "4a", 0, 0.355, 0.4885], ["Te", "8b", 0.1591, 0.1973, 0.3965], ["Se", "4a", 0, 0.3593, 0.8442]], "relaxed_in": "r²SCAN+rVV10", "starting_structure": "a calculated one from the Alexandria database"}, "values": {"largest_longitudinal_e_C_per_m2": 0.19, "largest_longitudinal_d_pC_per_N": 3.8, "largest_shear_d_pC_per_N": 9.0, "size_of_hydrostatic_d_pC_per_N": 2.4, "largest_longitudinal_g_mV_m_per_N": 34.7, "largest_thickness_coupling_k2_percent": 0.4, "largest_shear_thickness_coupling_k2_percent": 1.0, "largest_clamped_film_e31f_C_per_m2": 0.12, "largest_harvesting_figure_GPa": 0.12, "e_C_per_m2": {"e15": -0.13, "e24": -0.06, "e31": -0.04, "e32": -0.16, "e33": -0.19}, "d_pC_per_N": {"d15": -9.0, "d24": -5.5, "d31": 2.7, "d32": -2.6, "d33": -2.5}, "elastic_constants_GPa": {"C11": 60.7, "C12": 43.2, "C13": 37.2, "C22": 70.1, "C23": 37.7, "C33": 77.1, "C44": 10.4, "C55": 14.0, "C66": 13.0}}, "ground_state": {"method": "r²SCAN+rVV10", "program": "dft", "energy_above_hull_meV_per_atom": 69, "magnetic_order": "none"}, "notes_on_the_results": {"notes": ["The longitudinal e is largest in size along c, at −0.19 C/m². Of that, −0.76 comes from the electrons with the atoms held, and +0.57 from the atoms' shifts.", "A plate's most nearly longitudinal thickness vibration has a coupling k² of up to 0.4%, with the plate's normal along (x, y, z) = (0.54, 0.00, 0.84). Along it, the static permittivity with the cell held is 13.2, and the stiffness against stretching is 71 GPa. A shear thickness vibration's k² is up to 1.0%, with the normal along a. Its motion is along (x, y, z) = (0.00, 0.00, 1.00), with an e of 0.13 C/m² in size and a stiffness at zero field of 14.0 GPa. The static permittivity along that normal is 12.2.", "In a film that its substrate holds in the plane, the transverse coefficient e₃₁,f, which is the charge on its faces for a stretch in the plane, is up to 0.12 C/m² in size, with the film's normal along (x, y, z) = (0.81, 0.00, 0.59). With that normal, e₃₁,f is +0.12 C/m² for a stretch along (x, y, z) = (−0.59, 0.00, 0.81), against −0.02 for one across that. Of the +0.12, −0.51 comes from the electrons with the atoms held, and +0.63 from the atoms' shifts. The harvesting figure e₃₁,f²/ε is up to 0.12 GPa, with the normal along (x, y, z) = (0.81, 0.00, 0.58), where the film's relative permittivity is 12.7.", "In size, the largest longitudinal d is 3.8 pC/N, along (x, y, z) = (0.00, 0.72, 0.69). The largest voltage coefficient g of a plate with electrodes on its faces, which is d over the free crystal's permittivity, both along its normal, is 34.7 mV m/N, along (x, y, z) = (0.00, 0.76, 0.65). The largest shear coefficient of any cut is 9.0 pC/N in size, with the field along a, and the shear in a plane that contains the field. The hydrostatic coefficient, which is the polarisation that an equal pressure on all sides gives, is 2.4 pC/N in size. For a field along the polar axis, in whichever sense gives the larger result, the least of the three principal strain coefficients is −2.6 pC/N.", "The electrons' and the atoms' parts largely cancel, so e and the figures that follow from it are rough.", "The lowest vibration at Γ, at 20 cm⁻¹, is too near zero to tell whether the crystal would distort."]}, "run_times": {"this_property": ["r²SCAN+rVV10 finite-difference Γ-point phonons with their ground state (12 atoms, 72 k-points): 3.0 min on 16 vCPUs (AMD EPYC).", "r²SCAN DFPT permittivity and Born charges with their ground state (12 atoms, 72 k-points, 252-point k-mesh for the density and further k-points of its own for the field's response): 4.8 min on 16 vCPUs (AMD EPYC).", "r²SCAN+rVV10 single point with Berry-phase polarisation (12 atoms, 5×5×5 k-mesh): 2.5 min on 4 vCPUs (AMD EPYC).", "r²SCAN+rVV10 single point with Berry-phase polarisation, 6 runs (12 atoms, 5×5×5 k-mesh): 57 to 75 s each on 16 vCPUs (AMD EPYC), summing to 6.3 min.", "Together these used 3.9 vCPU-hours."]}}